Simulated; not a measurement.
{"formula": "C5H13N3O5", "space_group": "P2_1", "property": "relaxed structure and formation energy", "method": {"name": "r²SCAN+rVV10", "program": "dft", "known_error": "On molecular and organic crystals with hydrogen in our tests, none with a Hubbard U, it put 14 formation energies 0.1 eV per atom below their measured enthalpies, and made volumes 5% too small, on average. Its competing phases and elements may have used any of our builds. Put on one zero, their energies agreed within 0.13 meV per atom in nine of ten, but about one magnetic run in fifty ended in another state."}, "notes": ["The hull is built from a list of measured and predicted phases of these elements, in the same method. Most of those were relaxed by a learned potential and then loosely by DFT, which in a few left the potential's cell as it was.", "The formation energy leaves out zero-point energy, which matters with so much hydrogen, and in our tests those of compounds rich in N–H bonds lay 0.06 to 0.19 eV per atom below their measured enthalpies.", "The cohesive energy is relative to free atoms, and not to free molecules.", "An organic compound can lie far above the hull and still keep, since its bonds change only over high barriers.", "The groups are judged by their atoms' distances, and leave out bonds to metals.", "A label such as C1 counts that element's sites, in the structure's order.", "The formation energy is relative to graphite, H₂ molecules, O₂ molecules and N₂ molecules.", "Our list of phases has no other structure of this formula, so none was compared.", "In a crystal of molecules, the gap in r²SCAN+rVV10 was typically 35 to 45% narrower than by G₀W₀ in our tests."], "values": {"formation_energy_eV_per_atom": -0.455, "energy_above_hull_meV_per_atom": 259, "cohesive_energy_eV_per_atom": 4.21, "band_gap_eV": 4.03, "gap_is_direct": false, "least_direct_gap_eV": 4.07, "density_g_per_cm3": 1.53, "volume_Å3_per_atom": 8.15, "magnetic_order": "none", "covalent_groups_of_non_metals_per_formula_unit": {"C5H13N2O2": 1, "NO3": 1}, "dimensions_of_bonding": 0, "is_polar": true, "nearest_neighbours_Å": {"H–N": 1.03, "C–H": 1.09, "C–O": 1.25, "O–N": 1.25}, "neighbours": {"C1 and C5": "2 H at 1.09 to 1.10 Å (106 to 107° apart) and 2 C at 1.52 to 1.53 Å (C–C–C 110 to 113°)", "C2": "2 O at 1.25 and 1.26 Å (126° apart) and 1 C at 1.54 Å", "C3": "2 H at 1.09 Å (109° apart), 1 N at 1.48 Å and 1 C at 1.52 Å (N–C–C 110°)", "C4": "1 H at 1.09 Å, 1 N at 1.49 Å and 2 C at 1.53 and 1.54 Å", "H1, H3, H4, H6, H8, H9 and H11": "1 C at 1.09 to 1.10 Å", "H2, H5, H7, H12 and H13": "1 N at 1.03 to 1.04 Å, facing 1 O at 1.77 to 1.86 Å (N–H···O 160 to 178°)", "H10": "1 N at 1.04 Å, facing 1 O at 1.74 Å (N–H···O 173°)", "O1, O4 and O5": "1 N at 1.25 to 1.26 Å", "O2 and O3": "1 C at 1.25 to 1.26 Å", "N1 and N2": "3 H at 1.03 to 1.04 Å and 1 C at 1.48 to 1.49 Å", "N3": "3 O (2 at 1.25 and 1 at 1.26 Å)"}, "lowest_mixture_of_other_formulas": [{"formula": "(NH4)2CO3·H2O", "space_group": "Pnma", "share_of_atoms": 0.654, "formation_energy_eV_per_atom": -0.855, "structure_is_from": "OQMD"}, {"formula": "NH4CH2O2N", "space_group": "Ibam", "share_of_atoms": 0.211, "formation_energy_eV_per_atom": -0.731, "structure_is_from": "the Materials Project"}, {"formula": "C", "share_of_atoms": 0.135}], "energy_above_that_mixture_meV_per_atom": 259}, "measured": ["Measured at an unlisted temperature: a = 5.194 Å, b = 7.803 Å, c = 11.050 Å and β = 98.75° (Acta Crystallographica E, 2002; COD 2201094). The relaxed volume is 4.2% smaller. In the measured cell, the relaxed fractional coordinates put every atom but H within 0.21 Å of its measured place, and every H within 0.30 Å. A measured place of H is often rough, above all where it was found with X-rays, which hardly see H and put it too near the atom that it is bonded to. One N atom's 3 nearest O in the measured crystal lie at a mean of 1.23 Å, and in the relaxed one the same atoms lie at a mean of 1.25 Å. Either the calculation or the measurement may be at fault, since published coordinates are often much less sure than the cell.", "Measured: volume 8.51 Å³/atom (293 K, diffraction)."], "structure": {"cell": {"a": 5.126, "b": 7.68, "c": 10.928, "beta": 99.82}, "sites": [["C", "2a", 0.0209, 0, 0.2566], ["C", "2a", 0.0637, 0.2208, 0.4937], ["C", "2a", 0.1396, 0.836, 0.2118], ["C", "2a", 0.145, 0.2835, 0.372], ["C", "2a", 0.2399, 0.1284, 0.304], ["H", "2a", -0.022, 0.3482, 0.3143], ["H", "2a", -0.0055, 0.0872, 0.8493], ["H", "2a", 0.0894, 0.4666, 0.6694], ["H", "2a", 0.1199, 0.5586, 0.8189], ["H", "2a", 0.1419, 0.1719, 0.7347], ["H", "2a", 0.2197, 0.859, 0.1272], ["H", "2a", 0.2222, 0.2417, 0.8819], ["H", "2a", 0.296, 0.7854, 0.2834], ["H", "2a", 0.33, 0.1753, 0.2266], ["H", "2a", 0.3105, 0.5224, 0.4425], ["H", "2a", 0.3973, 0.0633, 0.3679], ["H", "2a", 0.4232, 0.4493, 0.3166], ["H", "2a", 0.4702, 0.8517, 0.5489], ["O", "2a", 0.1314, 0.4105, 0.0658], ["O", "2a", 0.1814, 0.7049, 0.5058], ["O", "2a", 0.2463, 0.1835, 0.5811], ["O", "2a", 0.4797, 0.9746, 0.8303], ["O", "2a", 0.4856, 0.3234, 0.0002], ["N", "2a", 0.0668, 0.1996, 0.8149], ["N", "2a", 0.3661, 0.4107, 0.399], ["N", "2a", 0.379, 0.4034, 0.0779]], "relaxed_in": "r²SCAN+rVV10", "before_relaxation": {"source": "a measured one from the Crystallography Open Database", "space_group": "P2_1", "cell": {"a": 5.194, "b": 7.803, "c": 11.05, "beta": 98.75}, "sites": [["C", "2a", 0.0191, 0, 0.2573], ["C", "2a", 0.0654, 0.2112, 0.4955], ["C", "2a", 0.1286, 0.839, 0.2088], ["C", "2a", 0.1471, 0.2746, 0.3754], ["C", "2a", 0.2366, 0.1236, 0.3037], ["H", "2a", 0, 0.3325, 0.3258], ["H", "2a", 0.0132, 0.1148, 0.849], ["H", "2a", 0.0762, 0.4708, 0.6766], ["H", "2a", 0.101, 0.554, 0.8073], ["H", "2a", 0.1458, 0.1834, 0.7528], ["H", "2a", 0.2029, 0.8658, 0.1357], ["H", "2a", 0.2047, 0.2505, 0.8766], ["H", "2a", 0.266, 0.7936, 0.2696], ["H", "2a", 0.3108, 0.1676, 0.2344], ["H", "2a", 0.3226, 0.4854, 0.4443], ["H", "2a", 0.3727, 0.062, 0.356], ["H", "2a", 0.4179, 0.4319, 0.3331], ["H", "2a", 0.4963, 0.8429, 0.5523], ["O", "2a", 0.1487, 0.4207, 0.0688], ["O", "2a", 0.1749, 0.6895, 0.5055], ["O", "2a", 0.2419, 0.1809, 0.5813], ["O", "2a", 0.4804, 0.975, 0.8254], ["O", "2a", 0.4906, 0.3493, 0.0018], ["N", "2a", 0.0796, 0.209, 0.8203], ["N", "2a", 0.3703, 0.3959, 0.4029], ["N", "2a", 0.3877, 0.4167, 0.0809]]}}, "notes_on_the_results": {"notes": ["DFT reaches this structure both by itself and after a learned potential has taken the relaxation's first steps. No distortion of lower symmetry was looked for, except any that an order of spins or orbitals brings, so the crystal may be unstable against one.", "The strongest bonds, judged by their lengths, form separate C₅H₁₃O₂N₂ and NO₃ groups, and the shortest contact between those is H–O at 1.74 Å. That joins two of one kind of part, and not parts of different kinds. Between atoms other than H it is O–N at 2.71 Å.", "The relaxed crystal is itself among the listed phases, and the Materials Project or the COD lists a sample in its space group.", "No moments survive from a start with parallel spins.", "The band gap is indirect, from the zone-boundary point k = (0.5, 0, 0) to Γ. The least direct gap lies at the zone-boundary point k = (0, 0, 0.5). Here k is in the reciprocal axes of the conventional cell."]}, "run_times": {"relaxation_and_ground_state": ["The learned potential PET-MAD, first guess at the structure, which DFT may not use (52 atoms): 36 s on 4 vCPUs (AMD EPYC).", "r²SCAN+rVV10 single point, 2 runs (52 atoms, 24 k-points, spin-polarised): 13 to 14 s each on 16 vCPUs (AMD EPYC).", "r²SCAN+rVV10 relaxation, 4 runs (52 atoms): from 11 s (16 k-points, 4 steps) to 30 s (24 k-points, 10 steps) on 16 vCPUs (AMD EPYC), summing to 71 s.", "r²SCAN+rVV10 single point with band energies, 2 runs (52 atoms, 30 k-points): 18 s (bands at 37 k-points) and 27 s (bands at 81 k-points) on 16 vCPUs (AMD EPYC).", "Together these used 41 vCPU-minutes."]}}